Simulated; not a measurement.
{"material": "amorphous Hf₆₂Zr₃₈ oxynitride with 47% N", "nominal_atomic_percent": {"Hf": 23.67, "N": 29.06, "O": 32.77, "Zr": 14.51}, "how_its_cells_were_made": "The learned potential PET-MAD-S 1.6 cooled 6 melts of about 99 atoms (starting temperature 4400 to 4500 K) at 97 to 290 K/ps, with its pressure corrected to DFT's, to 45% of their starting temperature, and then to 300 K in a few ps. VASP, in r²SCAN+rVV10 without spin, then relaxed each glass's atoms and volume at 0 K. Springs kept the hot anions from pairing. So fast a quench leaves more disorder than a real glass has, and the composition may really crystallise or unmix.", "remarks": ["Some of these results are doubtful; see the notes after them."], "cell": "Number 2 of 5. One cell's values scatter about the glass's.", "atoms_in_the_cell": {"Hf": 24, "N": 30, "O": 33, "Zr": 15}, "structure": {"method": "A learned potential's quench, last relaxed in r²SCAN+rVV10 by our DFT code.", "cubic_cell_side_angstrom": 10.921, "positions_angstrom": {"Hf": [[10.52, 4.15, 6.7], [6.61, 4.48, 6.95], [2.34, 6.4, 8.29], [0.39, 1.72, 1.33], [5.26, 7.99, 5.2], [1.6, 9.7, 2.63], [3.23, 1.18, 10.65], [6.96, 7.86, 2.03], [7.25, 10.5, 4.29], [6.21, 7.4, 8.26], [0.73, 4.12, 9.84], [8.02, 1.6, 6.95], [9.09, 10.52, 1.71], [3.86, 6.67, 2.62], [3.66, 7.76, 10.79], [1.85, 6.53, 5.22], [5.55, 10.23, 0.14], [0.16, 6.88, 1.07], [5.68, 10.61, 7.81], [2.8, 4.07, 1.21], [1.15, 9.71, 10.32], [4.38, 0.71, 4.83], [8.48, 9.58, 9.49], [8.81, 2.33, 3.89]], "N": [[7.75, 0.79, 2.82], [1.87, 2.82, 2.87], [4.36, 3.04, 0.16], [10.05, 6.06, 2.63], [9.66, 2.07, 8.0], [10.53, 9.71, 8.86], [3.06, 2.19, 5.59], [6.71, 5.53, 8.98], [1.63, 2.58, 10.9], [5.75, 7.02, 3.52], [7.68, 0.18, 8.45], [2.66, 5.16, 6.44], [3.33, 7.91, 4.66], [10.79, 0.24, 3.06], [10.86, 5.67, 5.23], [10.65, 2.96, 4.88], [0.66, 10.91, 6.06], [1.58, 7.86, 6.92], [9.75, 0.84, 0.2], [2.65, 10.73, 4.02], [5.23, 8.41, 1.14], [4.25, 6.97, 8.97], [8.49, 7.74, 8.57], [3.8, 5.88, 0.64], [2.33, 5.44, 3.46], [0.06, 5.76, 8.38], [2.69, 4.6, 9.22], [8.39, 8.97, 3.46], [4.71, 4.47, 2.6], [0.95, 5.06, 0.76]], "O": [[7.12, 2.83, 8.24], [8.7, 4.79, 7.24], [6.27, 8.94, 6.75], [4.98, 2.01, 3.49], [7.83, 9.3, 0.57], [6.12, 9.2, 9.34], [1.79, 0.43, 9.22], [8.8, 0.51, 5.3], [5.36, 4.26, 5.25], [0.66, 8.57, 4.11], [4.9, 3.84, 7.94], [5.4, 9.84, 4.17], [6.18, 0.72, 6.03], [7.31, 5.96, 1.71], [2.27, 7.95, 1.73], [9.41, 6.39, 0.07], [7.89, 5.81, 4.87], [1.72, 0.11, 1.01], [9.5, 3.88, 10.21], [6.85, 0.93, 0.18], [9.99, 3.15, 2.21], [9.63, 8.37, 5.98], [10.83, 9.06, 1.02], [3.91, 10.34, 6.63], [7.59, 3.56, 2.78], [5.83, 6.44, 6.53], [4.72, 0.63, 9.31], [4.53, 0.64, 1.24], [7.25, 3.44, 0.29], [3.37, 9.77, 10.52], [1.04, 2.95, 7.81], [1.6, 7.73, 9.95], [7.74, 3.03, 5.46]], "Zr": [[8.76, 4.6, 1.2], [9.38, 6.9, 4.43], [5.82, 2.34, 1.51], [8.19, 2.06, 9.92], [10.53, 7.9, 7.72], [3.64, 3.78, 4.21], [1.33, 1.55, 4.51], [4.79, 4.82, 9.83], [0.26, 0.79, 7.96], [2.34, 9.48, 5.82], [0.39, 4.48, 3.38], [8.78, 5.72, 9.11], [6.43, 5.0, 3.63], [3.02, 3.45, 7.39], [10.23, 9.98, 4.83]]}}, "density": {"method": "The volume that VASP's r²SCAN+rVV10 gave after the learned potential's quench.", "known_error": "It was 4% from the measured density (root mean square) in 45 oxide glasses and dense films.", "g_per_cm3": 8.41}, "thermal_conductivity": {"method": "Calculated by the harmonic theory of Allen and Feldman, in r²SCAN+rVV10 without spin, by our plane-wave PAW DFT code. That relaxed the cell's atoms again at its volume, to 0.003 eV/Å, and found its force constants by perturbation theory, at 500 eV and Γ. They were interpolated to 4×4×4 wavevectors, with the long-ranged forces of the Born charges. A mode's diffusivity sums its couplings to the others by the heat flux, and we gave that sum's delta function a Gaussian's standard deviation of 1.1 meV, which is four spacings of the lower half of the modes. The modes have Bose–Einstein statistics, and the structure is frozen at every temperature. Anharmonicity, the long free paths of sound waves, any electrons' heat and a film's interfaces are left out.", "known_error": "It usually reads low, and it failed its check on films. For about 55 bulk oxide glasses at room temperature, it gave a median 0.8 of the measured value, and 0.65 to 1.1 for eight in ten. About a quarter of those were measured as diffusivities, which we multiplied by our own heat capacities. For 19 oxide and nitride films the median was 0.8 too, but that range was 0.5 to 1.6, and it predicted the changes between one laboratory's films no better than assuming none. In–Zn and In–Ga–Zn oxides read 0.45 to 0.75, and no oxide of Hf or Zr could be checked. Other temperatures are nearly unchecked, and the cold values can be much lower still, as Si₃N₄'s was at 100 K.", "at_300_k_w_per_m_k": 0.833, "along_x_y_and_z_at_300_k_w_per_m_k": [0.823, 0.859, 0.816], "by_temperature_w_per_m_k": {"100 K": 0.407, "150 K": 0.566, "200 K": 0.685, "250 K": 0.771, "300 K": 0.833, "400 K": 0.91, "500 K": 0.953, "600 K": 0.978}}, "dielectric_response": {"method": "Perturbation theory in r²SCAN+rVV10 by our DFT code, on a shifted 2×2×2 mesh, with the ions' part from the harmonic modes at Γ. One soft mode can dominate that part in a cell.", "known_error": "These weren't themselves checked against measurements. In 356 oxide cells both constants were a median 2% above those of a method in VASP, whose static constant erred by about 25% against measured oxides. That one was 1.6 to 1.8 times too high for five of nine films with much La or Zr, and only 0.4 to 0.6 of the four highest measured constants, those of Nb₂O₅, SrTa₂O₆, LaLuO₃ and a bismuth borate.", "electronic_dielectric_constant": 6.28, "static_dielectric_constant": 31.6, "mean_born_charges_e": {"Hf": 4.96, "N": -3.44, "O": -2.78, "Zr": 5.06}}, "notes_on_the_results": {"remarks": ["2 of the 6 melts showed Bragg peaks at first, and ended amorphous only when cooled again, faster.", "1 of the 6 melts ended with crystallites or stacked layers, and is left out."]}, "run_times": ["r²SCAN+rVV10 relaxation, perturbation theory with a field and Allen–Feldman sums in our DFT code (102 atoms): 854 s on 16 vCPUs (AMD EPYC)."]}